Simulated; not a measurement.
{"formula": "Sc7InS5", "space_group": "Cmcm", "property": "relaxed structure and formation energy", "method": {"name": "r²SCAN", "program": "dft", "known_error": "On compounds other than oxides and halides in our tests, it missed measured formation enthalpies by 0.06 eV per atom and volumes by 1.6% on average. Its competing phases and elements may have used any of our builds. Put on one zero, their energies agreed within 0.13 meV per atom in nine of ten, but about one magnetic run in fifty ended in another state."}, "notes": ["A learned potential took the relaxation's first steps, and DFT finished it. No distortion of lower symmetry was looked for, except any that an order of spins or orbitals brings, so the crystal may be unstable against one.", "The hull is built from a list of measured and predicted phases of these elements, in the same method. Most of those were relaxed by a learned potential and then loosely by DFT, which in a few left the potential's cell as it was.", "In our tests the cohesive energies of 22 transition metals missed by 0.4 eV per atom on average, and a compound carries its elements' errors in proportion.", "The states at the Fermi level are averaged over about 0.1 eV.", "A label such as Sc1 counts that element's sites, in the structure's order.", "The formation energy is relative to hcp Sc (ferromagnetic in r²SCAN, unlike the real metal; the moments lower that metal by about 40 meV per Sc atom), tetragonal In and orthorhombic S₈.", "Our list of phases has no other structure of this formula, so none was compared."], "values": {"formation_energy_eV_per_atom": -1.743, "energy_above_hull_meV_per_atom": 6, "cohesive_energy_eV_per_atom": 5.23, "band_gap_eV": 0.0, "states_at_fermi_level_per_eV_per_atom": 0.61, "unenhanced_sommerfeld_coefficient_mJ_per_K2_per_mol_of_atoms": 1.44, "density_g_per_cm3": 3.93, "volume_Å3_per_atom": 19.19, "magnetic_order": "none", "dimensions_of_bonding": 3, "is_polar": false, "nearest_neighbours_Å": {"Sc–S": 2.53, "Sc–In": 2.95}, "neighbours": {"Sc1": "2 S at 2.53 Å (151° apart), 2 In at 2.95 Å and 10 Sc (4 at 3.37, 2 at 3.68 and 4 at 3.74 Å)", "Sc2": "5 S (2 at 2.58, 2 at 2.62 and 1 at 2.68 Å), 1 In at 3.32 Å and 12 Sc at 3.56 to 3.76 Å", "Sc3": "3 S (1 at 2.54 and 2 at 2.55 Å), 2 In at 2.99 Å and 10 Sc at 3.37 to 3.68 Å", "Sc4": "6 S at 2.56 to 2.62 Å and 12 Sc at 3.57 to 3.76 Å [ScS₆ octahedron]", "In": "8 Sc (2 at 2.95, 4 at 2.99 and 2 at 3.32 Å)", "S1": "6 Sc (4 at 2.62 and 2 at 2.68 Å)", "S2": "6 Sc at 2.54 to 2.62 Å", "S3": "6 Sc at 2.53 to 2.58 Å"}, "shortest_distances_of_other_pairs_Å": {"In–In": 3.68}, "lowest_mixture_of_other_formulas": [{"formula": "Sc6InS4", "space_group": "Cmcm", "share_of_atoms": 0.846, "formation_energy_eV_per_atom": -1.681, "structure_is_by_analogy": true}, {"formula": "ScS", "space_group": "P6_3/mmc", "share_of_atoms": 0.154, "formation_energy_eV_per_atom": -2.123, "structure_is_by_analogy": true}], "energy_above_that_mixture_meV_per_atom": 6}, "structure": {"cell": {"a": 3.684, "b": 12.287, "c": 22.036}, "sites": [["Sc", "4c", 0, 0.4935, 0.25], ["Sc", "8f", 0, 0.092, 0.6105], ["Sc", "8f", 0, 0.1755, 0.1722], ["Sc", "8f", 0, 0.3617, 0.5351], ["In", "4c", 0, 0.8062, 0.25], ["S", "4a", 0, 0, 0], ["S", "8f", 0, 0.2742, 0.0711], ["S", "8f", 0, 0.4547, 0.639]], "relaxed_in": "r²SCAN", "before_relaxation": {"source": "a guess, made by putting other elements into another crystal's structure, and relaxing or resizing it with learned potentials", "space_group": "Cmcm", "cell": {"a": 3.699, "b": 12.259, "c": 21.975}, "sites": [["Sc", "4c", 0, 0.4904, 0.25], ["Sc", "8f", 0, 0.0939, 0.6124], ["Sc", "8f", 0, 0.1753, 0.1736], ["Sc", "8f", 0, 0.3612, 0.5346], ["In", "4c", 0, 0.8051, 0.25], ["S", "4a", 0, 0, 0], ["S", "8f", 0, 0.2739, 0.0716], ["S", "8f", 0, 0.4552, 0.6387]]}}, "notes_on_the_results": {"notes": ["Through its 2 to 6 S, each Sc shares edges with 0 to 12 Sc, and corners with 6 to 10 Sc (Sc–S–Sc 83 to 180°). That count leaves out In.", "The relaxed crystal is itself among the listed phases, one built by analogy with a form of Y₇InS₅.", "No lower state came from starting with parallel or opposed spins."]}, "run_times": {"relaxation_and_ground_state": ["The learned potential PET-MAD, first guess at the structure, which DFT may not use (26 atoms): 17 s on 4 vCPUs (AMD EPYC).", "r²SCAN single point (26 atoms, 24 k-points, spin-polarised): 42 s on 4 vCPUs (AMD EPYC).", "r²SCAN single point, 13 runs: from 12 s (26 atoms, 80 k-points, light settings) to 59 s (26 atoms, 80 k-points, spin-polarised, light settings) on 16 vCPUs, summing to 5.9 min.", "r²SCAN relaxation (26 atoms, 80 k-points, 5 steps): 34 s on 16 vCPUs (AMD EPYC).", "r²SCAN single point with band energies (26 atoms, 96 k-points, bands at 101 k-points): 35 s on 16 vCPUs (AMD EPYC).", "Together these used 1.9 vCPU-hours."]}}